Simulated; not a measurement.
{"title": "On SnF₄(001), one Sn atom takes 1 TMEDA", "sort": "ligand addition", "process": "A model of a step in thermal atomic layer etching. Materials and reagents are varied systematically, so this pair needn't be a known or workable etch.", "surface": "SnF₄(001). The reacting atom is one of the top Sn atoms, chosen for its low coordination. It starts with 6 F as neighbours, of which 2 F are terminal.", "notation": "Each energy is that of its equation's right side less the left, so it's negative where energy is released. What isn't in square brackets is a gas. TMEDA is tetramethylethylenediamine.", "series": [{"series": "On fluorides and fluorinated surfaces, a metal atom takes 1 TMEDA", "what_changes": "the surface", "here": "SnF₄(001)"}, {"series": "On SnF₄(001), one Sn atom takes 1 of a neutral base", "what_changes": "the ligand", "here": "TMEDA"}], "method": {"slab": "The slab was cut from the crystal, at r²SCAN+rVV10's lattice, as a stoichiometric and nonpolar one whose ending the learned potential PET-MAD chose. Both its sides were relaxed in r²SCAN+rVV10 before its lowest atoms were held. For this record DFT relaxed all but the 40 held atoms of the slab's 150 (Sn₃₀F₁₂₀), in a periodic cell of 12.84 by 12.84 Å at 90° (1.65 nm²) that is 30 Å high.", "dft": "Plane-wave PAW DFT in our DFT code, with a cutoff of 570 eV (around which the plane waves fade out), the Γ point alone, Gaussian smearing of 0.02 eV and a dipole correction. Each gas is one molecule in a box, at the same cutoff. Structures were converged on r²SCAN+rVV10's own forces, to 0.03 eV/Å unless a doubt says otherwise, by our optimiser, in which a learned potential only chooses the next point. Each energy is then a single point with a search for lower electronic states, magnetic ones included. The values in HSE06-D3(BJ), rev-vdW-DF2, RPBE and ωB97M-V are such single points on r²SCAN+rVV10's structures, and not those methods' own minima or saddles. RPBE has no dispersion term, so can put a state that dispersion binds, as it does a large adsorbed molecule, far too high.", "search": "Each changed surface was searched with the potential PET-MAD-S 1.6, learned from r²SCAN without spin, with D3(BJ) added, in 240 to 480 relaxations from random starts, short hot dynamics, ligands placed anew and hops of anions. Only forms in which every ligand is whole and bonded to the reacting atom, and no other metal atom has moved by over 1.6 Å, were counted. Those counts include a deeper search, from new starts and with more moves of anions, for the surface without its Sn atom and 4 F. The vacancy was also searched without the limit on moves, which gained 0.1 eV at most. Molecules' shapes and spins were searched with the learned potential OrbMol-v2. DFT relaxed the lowest one or few of each, and its own lowest is given. A lower form may exist.", "crystal": "The bulk crystal is SnF₄ in the space group I4/mmm, relaxed in r²SCAN+rVV10, with a 6×6×7 mesh of k-points."}, "known_errors": ["This sort of step hasn't been checked against measurements on surfaces.", "A search with twice the effort and another seed led DFT to a form of one of the changed surfaces over 0.1 eV lower in 11 of 46 repeated cases (by up to 1.33 eV). Those repeats were made without any deeper search. On halides, slabs with 1.5 to 2.1 times the atoms changed 12 cases' energies by 0.076 eV on average (2.1% of their mean size), and by at most 0.22. VASP, on the same structures and where it found the same total moments, changed 26 cases' energies by 0.035 eV on average (1.3% of their mean size), and by at most 0.18. A finer k-mesh changed 24 cases' energies by 0.007 eV on average (0.2% of their mean size), and by at most 0.08.", "With two or more ligands on the atom, one search alone can miss a far lower form. ", "Molecules and crystals passed our check of the changes between like cases, against measured or tabulated enthalpies, which include the vibrations that these energies lack. r²SCAN+rVV10's mean errors, with their shares of the enthalpies' mean size, were 0.17 eV (5%) for 19 sublimations of halides, 0.10 eV (9%) for 13 gaseous dimers and adducts, 0.31 eV (33%) for 9 gas reactions that each exchange two to four F for Cl (half of it from InF₃ alone) and 0.33 eV (35%) for 4 reactions that form gaseous acetylacetonates. In the first two groups its values mostly lie above the enthalpies. On r²SCAN+rVV10's structures the four shares were 4, 8, 50 and 52% in HSE06-D3(BJ); 11, 10, 39 and 46% in rev-vdW-DF2; 43, 42, 41 and 53% in RPBE; 4, 5, 35 and 24% in ωB97M-V.", "Energies are electronic ones, extrapolated to no smearing, with no zero-point, thermal or entropy terms and no spin–orbit coupling. They hold for this slab and coverage, and the slab's size wasn't varied for this case.", "These are differences between minima. No barrier was calculated, nor any decomposition of the ligands, and each gas is the one written molecule, though some would condense or form larger ones."], "values": [{"quantity": "energy to take up the last ligand", "definition": "[the starting surface] + TMEDA → [the surface with 1 TMEDA on its Sn atom]", "eV": {"r²SCAN+rVV10": -2.01, "HSE06-D3(BJ)": -1.64, "rev-vdW-DF2": -2.13, "RPBE": -0.93}, "agreement": "The 3 methods with dispersion agree on the sign, and span 0.49 eV, or 24% of r²SCAN+rVV10's value. RPBE, without dispersion, has the same sign as r²SCAN+rVV10."}, {"quantity": "energy for the atom to leave with its ligands", "definition": "[the surface with 1 TMEDA on its Sn atom] → [the surface without its Sn atom and 4 F] + SnF₄(TMEDA)", "eV": {"r²SCAN+rVV10": 3.86, "HSE06-D3(BJ)": 3.28, "rev-vdW-DF2": 3.06, "RPBE": 0.95}, "agreement": "The 3 methods with dispersion agree on the sign, and span 0.80 eV, or 21% of r²SCAN+rVV10's value. RPBE, without dispersion, has the same sign as r²SCAN+rVV10."}, {"quantity": "energy for the atom to leave as its plain halide", "definition": "[the starting surface] → [the surface without its Sn atom and 4 F] + SnF₄", "eV": {"r²SCAN+rVV10": 4.56, "HSE06-D3(BJ)": 4.04, "rev-vdW-DF2": 3.28, "RPBE": 1.47, "ωB97M-V": 4.3}, "agreement": "The 4 methods with dispersion agree on the sign, and span 1.28 eV, or 28% of r²SCAN+rVV10's value. RPBE, without dispersion, has the same sign as r²SCAN+rVV10."}, {"quantity": "energy of the whole removal from this site", "definition": "[the starting surface] + TMEDA → [the surface without its Sn atom and 4 F] + SnF₄(TMEDA)", "eV": {"r²SCAN+rVV10": 1.85, "HSE06-D3(BJ)": 1.64, "rev-vdW-DF2": 0.93, "RPBE": 0.02, "ωB97M-V": 1.69}, "agreement": "The 4 methods with dispersion agree on the sign, and span 0.92 eV, or 50% of r²SCAN+rVV10's value."}, {"quantity": "energy of the whole removal from the bulk crystal", "definition": "[one Sn atom's share of the bulk crystal] + TMEDA → SnF₄(TMEDA)", "eV": {"r²SCAN+rVV10": -0.58, "HSE06-D3(BJ)": -0.66, "rev-vdW-DF2": -0.88, "RPBE": -1.15, "ωB97M-V": -0.64}, "agreement": "The 4 methods with dispersion agree on the sign, and span 0.30 eV, or 52% of r²SCAN+rVV10's value. RPBE, without dispersion, has the same sign as r²SCAN+rVV10."}], "states": {"about": "All of these are r²SCAN+rVV10's, unless a key names another method. An atom's number is its place in the cell, and a bonded neighbour is any atom within about 1.3 times the sum of the covalent radii. A slab's gap and edges are those of the whole thin slab at its k-points, surface states and underside included, so they aren't the material's own. Where a molecule has no bound empty level, its LUMO is a state of its box. The dipole is the whole cell's, and is positive where its positive end is on top. Numbers differ from state to state. Positions are those of the reacting atom, its ligands and their bonded neighbours, or of the atoms around a vacancy, with the vacuum along +z.", "each": [{"state": "the starting surface", "formula": "Sn₃₀F₁₂₀", "bonded_neighbours_Å": {"Sn13": "F79 1.87, F80 1.89, F78 2.03, F83 2.03, F117 2.03, F92 2.03"}, "bonds_that_tie_it_to_the_surface_Å": {"Sn13": [2.03, 2.03, 2.03, 2.03]}, "bader_charges_e": {"Sn13": 2.87}, "gap_eV": {"r²SCAN+rVV10": 4.47, "HSE06-D3(BJ)": 5.94}, "band_edges_from_the_vacuum_eV": {"r²SCAN+rVV10": {"highest_filled": -11.32, "lowest_empty": -6.85}, "HSE06-D3(BJ)": {"highest_filled": -12.55, "lowest_empty": -6.61}}, "dipole_e_Å": 0.0, "positions_Å": "Sn13 6.42 0.00 15.54; F78 7.06 1.93 15.56; F79 6.42 0.00 17.41; F80 6.42 0.00 13.65; F83 8.35 -0.64 15.56; F92 5.78 -1.93 15.56; F117 4.49 0.64 15.56"}, {"state": "the surface with 1 TMEDA on its Sn atom", "formula": "Sn₃₀C₆H₁₆N₂F₁₂₀", "other_starts_relaxed_by_dft_lie_higher_by_eV": [0.04, 0.05, 0.09], "bonded_neighbours_Å": {"Sn13": "F80 1.89, F79 2.10, F78 2.11, F117 2.12, F83 2.13, F92 2.20, N151 2.23"}, "bonds_that_tie_it_to_the_surface_Å": {"Sn13": [2.1, 2.11, 2.12, 2.13, 2.2]}, "ligands'_bonds_to_metal_atoms_Å": ["TMEDA: N151–Sn13 2.23"], "rise_from_its_starting_place_Å": 0.25, "bader_charges_e": {"Sn13": 2.67, "N151": -1.09, "N156": -1.05, "sum over the ligands": 0.51}, "gap_eV": {"r²SCAN+rVV10": 0.45, "HSE06-D3(BJ)": 0.91}, "band_edges_from_the_vacuum_eV": {"r²SCAN+rVV10": {"highest_filled": -5.58, "lowest_empty": -5.13}, "HSE06-D3(BJ)": {"highest_filled": -6.04, "lowest_empty": -5.13}}, "dipole_e_Å": 1.59, "positions_Å": "Sn13 6.50 0.28 15.79; F78 5.98 2.32 15.87; F79 8.16 1.56 15.97; F80 6.50 0.21 13.90; F83 8.24 -0.94 15.78; F92 5.81 -1.81 15.70; F117 4.38 0.39 15.76; N151 6.38 0.18 18.01; C152 5.53 -0.98 18.42; C153 5.73 1.43 18.51; C154 7.76 0.04 18.57; C155 7.88 0.20 20.10; N156 9.21 -0.10 20.56; C157 10.26 0.76 20.05; C158 9.56 -1.51 20.56; H159 4.56 -0.91 17.93; H160 6.02 -1.91 18.16; H161 5.38 -0.93 19.50; H162 5.56 1.31 19.58; H163 6.38 2.28 18.34; H164 4.77 1.56 18.02; H165 8.13 -0.94 18.28; H166 8.38 0.80 18.09; H167 7.66 1.24 20.38; H168 7.18 -0.45 20.63; H169 10.55 0.53 19.01; H170 11.15 0.66 20.67; H171 9.93 1.80 20.09; H172 8.79 -2.08 21.07; H173 10.50 -1.64 21.09; H174 9.70 -1.93 19.55"}, {"state": "TMEDA", "formula": "C₆H₁₆N₂", "bader_charges_e": {"N6": -1.03}}, {"state": "the surface without its Sn atom and 4 F", "formula": "Sn₂₉F₁₁₆", "other_starts_relaxed_by_dft_lie_higher_by_eV": [0.0, 0.07, 0.16], "bonded_neighbours_Å": {"F82": "Sn4 1.90", "F78": "Sn21 1.90", "F77": "Sn10 1.86", "F79": "Sn20 1.90", "Sn21": "F113 1.88, F78 1.90, F114 1.92, F123 2.08, F112 2.10, F143 2.13", "Sn15": "F92 1.86, F93 1.88, F102 2.00, F124 2.01, F91 2.04", "Sn10": "F77 1.86, F70 1.88, F67 2.00, F68 2.01, F69 2.04", "Sn20": "F105 1.89, F79 1.90, F111 2.02, F75 2.03, F99 2.04, F110 2.04"}, "gap_eV": {"r²SCAN+rVV10": 3.42, "HSE06-D3(BJ)": 4.88}, "dipole_e_Å": 0.05, "positions_Å": "Sn10 7.72 16.62 15.20; Sn15 5.11 9.08 15.18; Sn20 5.14 15.41 11.73; Sn21 2.71 14.12 15.61; F77 7.22 15.30 16.40; F78 4.50 13.52 15.63; F79 5.30 15.49 13.62; F82 8.34 12.18 15.63"}, {"state": "SnF₄(TMEDA)", "formula": "SnC₆H₁₆N₂F₄", "bonded_neighbours_Å": {"Sn1": "F4 1.93, F2 1.93, F5 1.96, F3 1.96, N6 2.31, N11 2.31"}, "bader_charges_e": {"Sn1": 2.67, "F2": -0.74, "F3": -0.76, "F4": -0.74, "F5": -0.76, "N6": -1.08, "N11": -1.08}, "homo_lumo_gap_eV": {"r²SCAN+rVV10": 6.25, "HSE06-D3(BJ)": 7.21}, "positions_Å": "Sn1 9.44 7.75 7.36; F2 8.01 7.77 6.07; F3 10.19 9.46 6.78; F4 10.82 6.66 6.55; F5 8.71 6.28 8.43; N6 10.87 8.07 9.14; C7 11.02 6.84 9.95; C8 12.20 8.47 8.65; C9 10.26 9.17 9.93; C10 8.76 9.00 10.06; N11 8.10 9.02 8.74; C12 7.95 10.40 8.22; C13 6.75 8.41 8.83; H14 11.37 6.05 9.30; H15 11.74 7.02 10.75; H16 10.06 6.54 10.36; H17 12.60 7.66 8.04; H18 12.87 8.68 9.49; H19 12.10 9.35 8.02; H20 10.50 10.10 9.42; H21 10.72 9.21 10.93; H22 8.35 9.79 10.70; H23 8.53 8.04 10.52; H24 7.55 10.35 7.21; H25 7.27 10.96 8.87; H26 8.92 10.89 8.18; H27 6.13 8.98 9.51; H28 6.31 8.41 7.83; H29 6.85 7.38 9.17"}, {"state": "SnF₄", "formula": "SnF₄", "bonded_neighbours_Å": {"Sn1": "F5 1.88, F4 1.88, F2 1.88, F3 1.88"}, "bader_charges_e": {"Sn1": 2.72, "F5": -0.68}}]}, "run_times": ["r²SCAN+rVV10 relaxation in our DFT code, with the learned potential PET-MAD choosing the steps, 14 runs (145 to 174 atoms): 55 to 762 s each on 16 vCPUs (AMD EPYC, Intel Xeon).", "r²SCAN+rVV10 single point in our DFT code, with a search for lower electronic states, 14 runs (145 to 174 atoms): 74 to 733 s each on 16 vCPUs (AMD EPYC, AMD EPYC 9755, Intel Xeon).", "search for low forms with the learned potential PET-MAD and D3(BJ), 5 runs (145 to 174 atoms): 1,946 to 8,498 s each on 16 vCPUs (AMD EPYC, Intel Xeon).", "search for low forms with the learned potential PET-MAD and D3(BJ) (150 atoms): 3,029 s on 32 vCPUs (AMD EPYC).", "rev-vdW-DF2 single point in our DFT code, with a search for lower electronic states, 4 runs (145 to 174 atoms): 54 to 464 s each on 16 vCPUs (AMD EPYC, Intel Xeon).", "RPBE single point in our DFT code, with a search for lower electronic states, 4 runs (145 to 174 atoms): 41 to 134 s each on 16 vCPUs (AMD EPYC, Intel Xeon 6975P-C).", "HSE06-D3(BJ) single point in our DFT code, with a search for lower electronic states, 2 runs (145 to 150 atoms): 19 to 20 s each on one H200.", "ωB97M-V single point in our DFT code, with a search for lower electronic states, 2 runs (145 to 150 atoms): 34 to 40 s each on one H200.", "HSE06-D3(BJ) single point in our DFT code, with a search for lower electronic states (174 atoms): 23 s on one H100.", "search for a molecule's low forms with the learned potential OrbMol-v2, 3 runs (5 to 29 atoms): 13 to 75 s each on 8 vCPUs (AMD EPYC).", "r²SCAN+rVV10 relaxation of a molecule in our DFT code, with the learned potential OrbMol-v2 choosing the steps, 3 runs (5 to 29 atoms): 15 to 60 s each on 16 vCPUs (AMD EPYC, Intel Xeon).", "r²SCAN+rVV10 single point of a molecule in our DFT code, with a search for lower electronic states, 2 runs (5 to 24 atoms): 35 to 62 s each on 8 vCPUs (AMD EPYC).", "rev-vdW-DF2 single point of a molecule in our DFT code, with a search for lower electronic states, 2 runs (5 to 24 atoms): 20 to 32 s each on 8 vCPUs (AMD EPYC).", "RPBE single point of a molecule in our DFT code, with a search for lower electronic states, 2 runs (5 to 24 atoms): 10 to 18 s each on 8 vCPUs (AMD EPYC).", "HSE06-D3(BJ) single point of a molecule in our DFT code, with a search for lower electronic states, 2 runs (5 to 24 atoms): 10 to 14 s each on one H200.", "ωB97M-V single point of a molecule in our DFT code, with a search for lower electronic states, 2 runs (5 to 24 atoms): 13 to 26 s each on one H200.", "r²SCAN+rVV10 single point of a molecule in our DFT code, with a search for lower electronic states (29 atoms): 69 s on 16 vCPUs (AMD EPYC 9755).", "rev-vdW-DF2 single point of a molecule in our DFT code, with a search for lower electronic states (29 atoms): 37 s on 16 vCPUs (Intel Xeon 6975P-C).", "RPBE single point of a molecule in our DFT code, with a search for lower electronic states (29 atoms): 26 s on 16 vCPUs (AMD EPYC 9755).", "HSE06-D3(BJ) single point of a molecule in our DFT code, with a search for lower electronic states (29 atoms): 16 s on one H100.", "ωB97M-V single point of a molecule in our DFT code, with a search for lower electronic states (29 atoms): 26 s on one H100.", "HSE06-D3(BJ) single point in our DFT code, with a search for lower electronic states (145 atoms): 587 s on 16 vCPUs (Intel Xeon 6975P-C).", "ωB97M-V single point in our DFT code, with a search for lower electronic states (145 atoms): 1,337 s on 16 vCPUs (AMD EPYC).", "r²SCAN+rVV10 single point of the bulk crystal in our DFT code, with a search for lower electronic states (5 atoms): 7 s on 16 vCPUs (AMD EPYC).", "rev-vdW-DF2 single point of the bulk crystal in our DFT code, with a search for lower electronic states (5 atoms): 5 s on 16 vCPUs (AMD EPYC).", "RPBE single point of the bulk crystal in our DFT code, with a search for lower electronic states (5 atoms): 6 s on 16 vCPUs (AMD EPYC).", "HSE06-D3(BJ) single point of the bulk crystal in our DFT code, with a search for lower electronic states (5 atoms): 16 s on one H200.", "ωB97M-V single point of the bulk crystal in our DFT code, with a search for lower electronic states (5 atoms): 18 s on one H100."]}